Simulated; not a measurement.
{"formula": "CaMgAuAl", "space_group": "Cmc2_1", "property": "relaxed structure and formation energy", "method": {"name": "r²SCAN", "program": "our DFT code", "known_error": "On alloys and other crystals with few anions or none in our tests, it missed measured formation enthalpies by 0.05 eV per atom and volumes by 1.5% on average. Its competing phases and elements may have used any of our builds. Put on one zero, their energies agreed within 0.13 meV per atom in nine of ten, but about one magnetic run in fifty ended in another state."}, "notes": ["A learned potential took the relaxation's first steps, and DFT finished it. No distortion of lower symmetry was looked for, except any that an order of spins or orbitals brings, so the crystal may be unstable against one.", "The values with spin–orbit coupling rest on a further run, with no atom moved. All the others leave it out. In our tests on six compounds, our DFT code and VASP differed by 0.01 eV per atom on average in the coupling's effect on the formation energy.", "The hull is built from a list of measured and predicted phases of these elements, in the same method. Most of those were relaxed by a learned potential and then loosely by DFT, which in a few left the potential's cell as it was.", "In our tests the cohesive energies of 22 transition metals missed by 0.4 eV per atom on average, and a compound carries its elements' errors in proportion.", "The states at the Fermi level are averaged over about 0.1 eV.", "The formation energy is relative to fcc Ca, hcp Mg, fcc Au and fcc Al.", "Our list of phases has no other structure of this formula, so none was compared."], "structure": {"cell": {"a": 4.398, "b": 10.447, "c": 7.601}, "sites": [["Ca", "4a", 0, 0.0632, 0], ["Mg", "4a", 0, 0.3539, 0.1845], ["Au", "4a", 0, 0.2208, 0.4891], ["Al", "4a", 0, 0.3424, 0.7961]], "relaxed_in": "r²SCAN", "before_relaxation": {"source": "a calculated one from the Open Quantum Materials Database", "space_group": "Cmc2_1", "cell": {"a": 4.433, "b": 10.437, "c": 7.629}, "sites": [["Ca", "4a", 0, 0.0657, 0], ["Mg", "4a", 0, 0.3586, 0.1832], ["Au", "4a", 0, 0.2197, 0.4862], ["Al", "4a", 0, 0.3445, 0.7936]]}}, "values": {"formation_energy_eV_per_atom": -0.575, "energy_above_hull_meV_per_atom": 12, "cohesive_energy_eV_per_atom": 3.28, "band_gap_eV": 0.0, "states_at_fermi_level_per_eV_per_atom": 0.41, "unenhanced_sommerfeld_coefficient_mJ_per_K2_per_mol_of_atoms": 0.98, "density_g_per_cm3": 5.48, "volume_Å3_per_atom": 21.83, "magnetic_order": "none", "formation_energy_with_spin_orbit_eV_per_atom": -0.598, "band_gap_with_spin_orbit_eV": 0.0, "states_at_fermi_level_with_spin_orbit_per_eV_per_atom": 0.4, "dimensions_of_bonding": 3, "is_polar": true, "nearest_neighbours_Å": {"Au–Al": 2.66, "Mg–Au": 2.7, "Ca–Au": 2.97}, "neighbours": {"Ca": "3 Au (1 at 2.97 and 2 at 3.15 Å), 5 Al (3 at 3.30 and 2 at 3.54 Å) and 5 Mg (1 at 3.34, 2 at 3.37 and 2 at 3.40 Å)", "Mg": "3 Au (1 at 2.70 and 2 at 2.77 Å), 4 Al (1 at 2.95, 2 at 3.12 and 1 at 3.28 Å) and 5 Ca (1 at 3.34, 2 at 3.37 and 2 at 3.40 Å)", "Au": "3 Al (1 at 2.66 and 2 at 2.72 Å), 3 Mg (1 at 2.70 and 2 at 2.77 Å) and 3 Ca (1 at 2.97 and 2 at 3.15 Å)", "Al": "3 Au (1 at 2.66 and 2 at 2.72 Å), 4 Mg (1 at 2.95, 2 at 3.12 and 1 at 3.28 Å) and 5 Ca (3 at 3.30 and 2 at 3.54 Å)"}, "lowest_mixture_of_other_formulas": [{"formula": "CaAuAl", "space_group": "Pnma", "share_of_atoms": 0.375, "formation_energy_eV_per_atom": -0.752, "structure_is_from": "the Materials Project"}, {"formula": "Mg3Au", "space_group": "P6_3cm", "share_of_atoms": 0.25, "formation_energy_eV_per_atom": -0.434, "structure_is_from": "the Materials Project"}, {"formula": "CaAl2", "space_group": "Fd-3m", "share_of_atoms": 0.188, "formation_energy_eV_per_atom": -0.363, "structure_is_from": "the Materials Project"}, {"formula": "CaMgAu", "space_group": "Pnma", "share_of_atoms": 0.188, "formation_energy_eV_per_atom": -0.685, "structure_is_from": "OQMD"}], "energy_above_that_mixture_meV_per_atom": 12}, "notes_on_the_results": {"notes": ["No moments survive from a start with parallel spins."]}, "run_times": {"relaxation_and_ground_state": ["The learned potential PET-MAD, first guess at the structure, which DFT may not use (8 atoms): 12 s on 4 vCPUs (AMD EPYC).", "Our DFT code, r²SCAN single point, 4 runs (8 atoms): from 18 s (240 k-points, light settings) to 33 s (240 k-points, spin-polarised, light settings) on 4 vCPUs (AMD EPYC), summing to 1.7 min.", "Our DFT code, r²SCAN relaxation, 2 runs (8 atoms): 11 s (240 k-points, 5 steps) and 17 s (540 k-points, 4 steps) on 16 vCPUs (AMD EPYC).", "Our DFT code, r²SCAN single point with band energies (8 atoms, 300 k-points, bands at 244 k-points): 9 s on 16 vCPUs (AMD EPYC).", "Our DFT code, r²SCAN single point with density of states (8 atoms, 108 k-points, 864-point k-mesh for the density of states): 27 s on 4 vCPUs (AMD EPYC).", "Our DFT code, r²SCAN+SOC single point with density of states (8 atoms, 108 k-points, 864-point k-mesh for the density of states): 28 s on 16 vCPUs (AMD EPYC).", "Together these used 27 vCPU-minutes."]}}